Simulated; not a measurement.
{"formula": "Ag2SnTeS2", "space_group": "Cmc2_1", "property": "Pockels effect", "method": {"name": "r²SCAN perturbation theory for χ⁽²⁾, the Raman tensors and the Born charges, and r²SCAN+rVV10 finite displacements for the vibrations at Γ, in a clamped cell at 0 K and at low optical frequency", "program": "The DFT code, with our own scripts for combining those by Veithen, Gonze and Ghosez's formula", "known_error": "The error of these figures isn't known, since our tests against measurement counted no such run."}, "notes": ["Where a cation has a lone pair, as Pb, Bi and Sn can, r²SCAN can greatly overstate the polar distortion, as it did in PbTiO₃ and Sn₂P₂S₆.", "The values leave out spin–orbit coupling.", "The remaining notes are on the crystal's structure and ground state.", "r²SCAN+rVV10 puts Cu's and Ag's filled d levels too high, so such a compound's gap is typically 0.6 to 1.1 eV too narrow, and can close."], "caution": "Some of these results are doubtful; see the notes after them.", "values": {"largest_r_pm_per_V": null, "largest_n3r_pm_per_V": null, "largest_n3r_over_the_permittivity_along_the_field_pm_per_V": null}, "structure": {"cell": {"a": 12.358, "b": 7.323, "c": 7.091}, "sites": [["Ag", "8b", 0.1831, 0.1474, 0], ["Sn", "4a", 0, 0.3117, 0.4404], ["Te", "4a", 0, 0.3203, 0.8373], ["S", "8b", 0.1658, 0.1672, 0.3528]], "relaxed_in": "r²SCAN+rVV10", "starting_structure": "a calculated one from the Alexandria database"}, "ground_state": {"method": "r²SCAN+rVV10", "program": "dft", "energy_above_hull_meV_per_atom": 79, "magnetic_order": "none"}, "notes_on_the_results": {"notes": ["This run failed a check, so its figures are only in these notes, as calculated, and aren't given as values. In r²SCAN+rVV10 the least direct gap is only 0.52 eV, under our limit of 0.7 eV, below which a response of third order depends strongly on the gap, and may not be converged.", "The electrons' response keeps r²SCAN's own gap, which is about 0.5 eV on its k-mesh, though a mesh can miss the band edges. The cell is clamped, as above its acoustic resonances, so the part that a piezoelectric strain adds is left out.", "r in pm/V, with its electrons' and its ions' parts in brackets, and x, y and z along a, b and c: r₃₃ = −9.83 (−7.53, −2.29), r₅₁ = +3.67 (+1.71, +1.96), r₁₃ = +3.55 (+1.99, +1.55), r₂₃ = +1.62 (+0.45, +1.16), r₄₂ = +1.59 (+0.42, +1.17), and symmetry gives the rest.", "The largest coefficient for any polarisation of the light and direction of the field is 9.83 pm/V, for light polarised along c and a field along c. The clamped permittivity along that field is 13.2.", "Of that coefficient, taken as positive, the electrons give +7.53 pm/V and the ions +2.29. The ions' largest parts come from the vibrations at 216 cm⁻¹ (+2.00 pm/V, with its kinetic energy 81% on S and 14% on Ag), 151 cm⁻¹ (−1.09 pm/V, with 51% on Te and 43% on Sn) and 341 cm⁻¹ (+0.87 pm/V, with 89% on S and 11% on Sn).", "The electrons' refractive index n at low frequency is 2.880 for light polarised along a, 3.012 along b and 3.111 along c. A field E changes the refractive index n by −n³rE/2.", "The product n³r reaches 296 pm/V, for about the same light and field as r.", "The ratio of n³r to the clamped permittivity along the field reaches 22.4 pm/V, for about the same light and field as r."]}, "run_times": {"this_property": ["r²SCAN DFPT Raman tensors and χ⁽²⁾ with their ground state (12 atoms, 4×4×4 k-mesh, 392-point k-mesh for the density and further k-points of its own for the field's response): 40 min on 16 vCPUs (Intel Xeon).", "r²SCAN+rVV10 finite-difference Γ-point phonons with their ground state (12 atoms, 120 k-points): 4.5 min on 16 vCPUs (Intel Xeon).", "r²SCAN DFPT permittivity and Born charges with their ground state (12 atoms, 120 k-points, further k-points of its own for the field's response): 92 s on 16 vCPUs (AMD EPYC).", "Together these used 12 vCPU-hours."]}}